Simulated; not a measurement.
{"formula": "LiSr2Fe2N3", "space_group": "C2/c", "property": "electronic permittivity and Born charges", "method": {"name": "HSE06 perturbation theory, with the ions held, on the structure from r²SCAN, in its magnetic order", "program": "dft", "known_error": "In our tests of HSE06 on 15 magnetic insulators, beside four in which it gave no value or didn't finish, the electronic permittivity was typically 6% from the measured one, and no crystal's mean error was much over 10%, except in two compounds of Eu, whose values were 20 and 51% too high."}, "notes": ["The indices and the reflectance, at normal incidence, hold well below the gap and above the vibrations, and the polarisability is by Clausius and Mossotti's relation. A single permittivity is a mean over directions, and the single index and the reflectance follow from the mean electronic permittivity. The principal indices are listed lowest first, and the birefringence is their spread.", "Tensors have x along a and y in the plane of a and b, and a Born tensor is that of the atom at its site's listed position, with a row for each direction of the field. An element's sites are numbered in the structure's order.", "The structure's stability wasn't tested in HSE06.", "The remaining notes are on the crystal's structure and ground state.", "r²SCAN can choose the wrong magnetic order, or give one to a crystal that really has none."], "caution": "Some of these results are doubtful; see the notes after them.", "structure": {"cell": {"a": 6.56, "b": 11.387, "c": 6.558, "beta": 93.45}, "sites": [["Li", "4e", 0, 0.1855, 0.25], ["Sr", "8f", 0.2452, 0.0664, 0.901], ["Fe", "8f", 0.1305, 0.2956, 0.6076], ["N", "4e", 0, 0.5878, 0.25], ["N", "8f", 0.1375, 0.1389, 0.5152]], "relaxed_in": "r²SCAN", "starting_structure": "a calculated one from the Materials Project"}, "values": {"electronic_permittivity": 6.71, "refractive_index": 2.59, "principal_refractive_indices": [2.402, 2.48, 2.866], "birefringence": 0.464, "reflectance_below_the_gap": 0.196, "electronic_polarisability_Å3_per_formula_unit": 19.1, "electronic_permittivity_tensor": [[7.23, 0, -1.2], [0, 6.15, 0], [-1.2, 0, 6.75]], "born_charges_e": [{"site": "Li", "mean": 1.06, "tensor": [[1.35, 0, 0.39], [0, 0.67, 0], [0.44, 0, 1.16]]}, {"site": "Sr", "mean": 2.58, "tensor": [[2.4, -0.34, 0.12], [-0.38, 2.95, -0.02], [0.07, -0.15, 2.4]]}, {"site": "Fe", "mean": 0.41, "tensor": [[0.32, -0.24, -1.4], [0.03, 1.13, 0.6], [-1.22, 0.66, -0.23]]}, {"site": "N1", "mean": -2.23, "tensor": [[-1.89, 0, 0.7], [0, -2.92, 0], [0.57, 0, -1.87]]}, {"site": "N2", "mean": -2.4, "tensor": [[-2.44, -0.23, 0.74], [-0.48, -2.96, -0.09], [0.65, -0.43, -1.81]]}]}, "ground_state": {"method": "r²SCAN", "program": "dft", "energy_above_hull_meV_per_atom": 0, "magnetic_order": "antiferromagnetic"}, "notes_on_the_results": {"notes": ["Where the gap without exact exchange is narrow or closed, as it is here, HSE06's electronic permittivity can be far off.", "The remaining notes are on the crystal's structure and ground state.", "Without a U, the gap in r²SCAN of a compound with moments on an open d shell can be several times too narrow."]}, "run_times": {"this_property": ["HSE06 single point (16 atoms, 32 k-points, spin-polarised): 57 s on 16 vCPUs (Intel Xeon).", "HSE06 DFPT permittivity and Born charges with their ground state (16 atoms, 32 k-points, further k-points of its own for the field's response, spin-polarised): 10 min on 32 vCPUs (AMD EPYC).", "Together these used 5.6 vCPU-hours."]}}